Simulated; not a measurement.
{"formula": "La3RuPd2", "space_group": "P4/mmm", "property": "electric field gradients and quadrupole couplings", "method": {"name": "r²SCAN", "program": "dft", "known_error": "In our tests on 74 crystals, 83 quadrupole couplings of various elements lay typically 10% from the measured ones, and within 25% four times in five, though small ones can be far off."}, "notes": ["The gradients are for atoms at rest. Vzz is the tensor's principal value of largest size. A coupling is the size of eQVzz/h, for the isotope's tabulated quadrupole moment Q (Stone, IAEA, INDC(NDS)-0833, 2021). A site's number counts its element's sites in the structure's order."], "caution": "Some of these results are doubtful; see the notes after them.", "values": {"sites": {"La1": {"Vzz_1e21_V_per_m2": -5.02, "asymmetry": 0.0, "Vzz_axis": "along c", "isotope": "139La", "quadrupole_coupling_size_MHz": 25.0, "highest_NQR_line_MHz": 5.36}, "La2": {"Vzz_1e21_V_per_m2": -2.09, "asymmetry": 0.0, "Vzz_axis": "along c", "isotope": "139La", "quadrupole_coupling_size_MHz": 10.4, "highest_NQR_line_MHz": 2.23}, "Ru": {"Vzz_1e21_V_per_m2": 2.14, "asymmetry": 0.0, "isotope": "101Ru", "quadrupole_coupling_size_MHz": 23.8, "highest_NQR_line_MHz": 7.15}, "Pd": {"Vzz_1e21_V_per_m2": null}}}, "structure": {"cell": {"a": 3.585, "c": 11.148}, "sites": [["La", "1a", 0, 0, 0], ["La", "2g", 0, 0, 0.3426], ["Ru", "1d", 0.5, 0.5, 0.5], ["Pd", "2h", 0.5, 0.5, 0.1641]], "relaxed_in": "r²SCAN", "starting_structure": "a calculated one from the Alexandria database"}, "ground_state": {"method": "r²SCAN", "program": "dft", "energy_above_hull_meV_per_atom": 59, "magnetic_order": "none"}, "notes_on_the_results": {"notes": ["In 10²¹ V/m², Vzz comes out as +0.31 (asymmetry 0.00) at Pd. That isn't given as a value, since it changes much with the k-points.", "At Ru, a coarser mesh of k-points may change the gradient by up to a quarter, or by 0.04 × 10²¹ V/m² where it is small."]}, "run_times": {"this_property": ["r²SCAN single point with electric field gradients (6 atoms, 2,890 k-points): 14 s on 16 vCPUs (AMD EPYC).", "r²SCAN single point with electric field gradients (6 atoms, 1,296 k-points): 25 s on 4 vCPUs (AMD EPYC).", "Together these used 5.4 vCPU-minutes."]}}